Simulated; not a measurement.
{"material": "amorphous Si₅₀Al₃₅Sr₁₅ oxynitride with 11% N", "family": "silicate glasses and oxynitrides", "design": {"base": "Si", "second": "Al", "second_percent": 35, "third": "Sr", "third_percent": 15, "fourth": null, "fourth_percent": 0, "nitrogen": 11}, "nominal_atomic_percent": {"Al": 13.53, "N": 6.75, "O": 54.61, "Si": 19.32, "Sr": 5.8}, "method": "The learned potential PET-MAD-S 1.6 cooled 6 melts of about 99 atoms (starting temperature 3800 to 4500 K) at 84 to 98 K/ps, with its pressure corrected to DFT's, to 45% of their starting temperature, and then to 300 K in a few ps. r²SCAN+rVV10 then relaxed each glass's atoms and volume at 0 K. Springs kept the hot anions from pairing. So fast a quench leaves more disorder than a real glass has, and the composition may really crystallise or unmix. VASP then calculated the cells in r²SCAN+rVV10 at one k-point, without spin. A learned potential proposes how the ions follow a strain or a field, and directions in which it slides are pinned. That can leave one cell's modulus a fifth too high. The moduli are Voigt's averages, an upper bound. Neighbours are counted within 1.32 times the cation's usual distance to its three nearest anions, and their means are over the cations. The mean bond length averages each kind of bond's median. The formation energy is from the elements' crystals and molecules, with no correction. The electrons' responses are plain r²SCAN's. The spectrum is of independent electrons on a finer mesh, with the empty bands raised by HSE06's shift. Tauc's line is fitted where α is 30,000 to 200,000 per cm, and no gap is given where it ends well below the cells' lowest transitions. The index is at 633 nm, from ε∞ in a finite field, with that spectrum's dispersion.", "check_against_measurements": {"summary": "Against measurements on dense films and bulk glasses of oxides and oxynitrides, this method's mean error, and its root-mean-square error in a change, were: density 1% low and 5% (45 cases); Young's modulus 18% low and 21% (29 cases); index 1% high and 3% (34 cases); dielectric constant κ 3% low and 37% (76 cases); Tauc gap 13% low and 23% (31 cases, and 1 with no value). Over amorphous materials of all sorts, they were 1% high and 2% for 50 bond lengths, and 1% high and 13% for 53 coordination numbers. No formation energy or thermal conductivity was compared.", "properties": {"density": {"bar": "met", "least_change_taken_as_resolved": "12%"}, "Young's modulus": {"bar": "missed, with an error in a change of 21% (23% among films), against a bar of 11% and 64% for predicting no change", "least_change_taken_as_resolved": "26%"}, "refractive index": {"bar": "missed, with an error in a change of 4.1% among films, against a bar of 3.5% and 19% for predicting no change", "least_change_taken_as_resolved": "7%"}, "dielectric constant κ": {"bar": "missed, with an error in a change of 37% (45% among films), against a bar of 15% and 90% for predicting no change", "least_change_taken_as_resolved": "45%"}, "Tauc gap": {"bar": "missed, with an error in a change of 23%, against a bar of 9% and 39% for predicting no change", "least_change_taken_as_resolved": "26%"}, "mean bond length": {"bar": "missed, with an error in a change of 2.7% among films, against a bar of 2% and 22% for predicting no change", "least_change_taken_as_resolved": "4%"}, "mean coordination number": {"bar": "missed, with an error in a change of 13% (15% among films), against a bar of 10% and 69% for predicting no change", "least_change_taken_as_resolved": "17%"}}}, "density_g_per_cm3": {"mean": 2.939, "standard_error": 0.041, "cells": 6}, "youngs_modulus_gpa": {"mean": 88.244, "standard_error": 1.48, "cells": 6}, "refractive_index": {"mean": 1.622, "standard_error": 0.01, "cells": 4}, "static_dielectric_constant": {"mean": 7.05, "standard_error": 0.152, "cells": 4}, "tauc_gap_ev": {"mean": 5.868, "standard_error": 0.088, "cells": 4}, "mean_coordination": {"mean": 4.565, "standard_error": 0.035, "cells": 6}, "mean_bond_length_angstrom": {"mean": 1.932, "standard_error": 0.011, "cells": 6}, "formation_energy_ev_per_atom": {"mean": -2.895, "standard_error": 0.011, "cells": 6}, "neighbours": {"Al": {"N": {"number": 0.638, "median_distance_angstrom": 1.861}, "O": {"number": 3.612, "median_distance_angstrom": 1.781}}, "N": {"Al": {"number": 1.275, "median_distance_angstrom": 1.861}, "Si": {"number": 1.725, "median_distance_angstrom": 1.699}, "Sr": {"number": 0.45, "median_distance_angstrom": 2.816}}, "O": {"Al": {"number": 0.889, "median_distance_angstrom": 1.781}, "Si": {"number": 1.206, "median_distance_angstrom": 1.635}, "Sr": {"number": 0.711, "median_distance_angstrom": 2.639}}, "Si": {"N": {"number": 0.6, "median_distance_angstrom": 1.699}, "O": {"number": 3.409, "median_distance_angstrom": 1.635}}, "Sr": {"N": {"number": 0.514, "median_distance_angstrom": 2.816}, "O": {"number": 6.6, "median_distance_angstrom": 2.639}}}, "spectrum": {"note": "Near and below the gap it includes the defect states that so fast a quench leaves.", "photon_energy_ev": [4.9, 5.4, 5.9, 6.4, 6.9, 7.4, 7.9, 8.4, 8.9], "epsilon_2": [0.003, 0.018, 0.057, 0.106, 0.231, 0.441, 0.725, 1.031, 1.361]}, "notes_on_the_results": {"remarks": ["HSE06's highest filled and lowest empty levels at Γ, which may be a defect's, lie 4.40, 5.15, 4.80, 4.93 eV apart in the cells. It puts the six levels on each side of the gap 1.03 eV further apart, on average, than r²SCAN does.", "Tauc's line is fitted to the cells' mean r²SCAN spectrum of independent electrons, raised by that much, where α is 30,000 to 200,000 cm⁻¹. α first reaches 10,000 cm⁻¹ at 5.95 eV and 100,000 cm⁻¹ at 7.55 eV.", "The cells' own indices are 1.625, 1.635, 1.593, 1.634, and those cells' mean density is 2.953 g/cm³."]}, "run_times": ["melt and quench on the learned potential PET-MAD-S 1.6, 6 runs (96 to 101 atoms): 3,089 to 5,055 s each on 4 vCPUs (Intel Xeon).", "r²SCAN+rVV10 relaxation in VASP, 6 runs (96 to 101 atoms): 230 to 446 s each on 16 vCPUs (AMD EPYC, Intel Xeon).", "r²SCAN response to a field in VASP, 4 runs (96 to 101 atoms): 760 to 1,560 s each on 16 vCPUs (AMD EPYC, Intel Xeon).", "r²SCAN+rVV10 force constants in VASP, 4 runs (96 to 101 atoms): 470 to 770 s each on 16 vCPUs (AMD EPYC, Intel Xeon).", "r²SCAN+rVV10 elastic constants in VASP, 6 runs (96 to 101 atoms): 582 to 1,218 s each on 16 vCPUs (AMD EPYC, Intel Xeon).", "HSE06 levels in VASP, 4 runs (96 to 101 atoms): 99 to 169 s each on 16 vCPUs (AMD EPYC, Intel Xeon).", "r²SCAN optical spectrum in VASP, 4 runs (96 to 101 atoms): 408 to 960 s each on 16 vCPUs (AMD EPYC, Intel Xeon)."]}